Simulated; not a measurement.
{"formula": "EuYbSi4N7", "space_group": "P6_3mc", "property": "piezoelectric response", "method": {"name": "PBEsol+U (U = 8.8 eV on Eu and 5.4 eV on Yb), from the Berry phases and stresses of strained cells, the Born charges and the vibrations at Γ, at 0 K", "program": "our DFT code", "known_error": "In our tests of r²SCAN on three crystals like wurtzite, d₃₃ was 2 to 20% from the measured one, and a soft crystal's coefficients, or those whose electrons' and atoms' parts largely cancel, can be much further off; none of those tests was on a magnet or was in PBEsol+U."}, "notes": ["HSE06, or a U, can also open a gap in a crystal that is really a metal, and an insulator's response then doesn't apply to it.", "The values leave out spin–orbit coupling.", "The remaining notes are on the crystal's structure and ground state.", "r²SCAN can make the volume of a compound of divalent Eu 5% too small. r²SCAN binds trivalent Yb too weakly, by about 0.6 eV for each Yb atom beyond its usual error, and divalent YbCl₂ by 0.4, in our tests against measurement. It also puts Yb's filled 4f levels too high, which narrows the gap of a compound of divalent Yb or closes it.", "r²SCAN can give a metal moments that are too large, or that the real one lacks, and can choose the wrong order."], "caution": "The crystal's structure or ground state is in some doubt; see the notes after the results.", "values": {"largest_longitudinal_e_C_per_m2": null, "largest_longitudinal_d_pC_per_N": null, "largest_shear_d_pC_per_N": null, "size_of_hydrostatic_d_pC_per_N": null, "largest_longitudinal_g_mV_m_per_N": null, "largest_thickness_coupling_k2_percent": null, "largest_shear_thickness_coupling_k2_percent": null, "largest_clamped_film_e31f_C_per_m2": null, "largest_harvesting_figure_GPa": null, "e_C_per_m2": null, "d_pC_per_N": null}, "structure": {"cell": {"a": 5.978, "c": 9.774}, "sites": [["Eu", "2b", "1/3", "2/3", 0], ["Yb", "2b", "1/3", "2/3", 0.3654], ["Si", "2a", 0, 0, 0.44], ["Si", "6c", 0.1735, 0.8265, 0.6742], ["N", "2a", 0, 0, 0.2497], ["N", "6c", 0.1534, 0.8466, 0.5008], ["N", "6c", 0.4897, 0.5103, 0.7257]], "relaxed_in": "r²SCAN", "starting_structure": "a measured one from the Crystallography Open Database"}, "ground_state": {"method": "r²SCAN", "program": "our DFT code", "energy_above_hull_meV_per_atom": 0, "magnetic_order": "antiferromagnetic", "kind_of_order_is_decided_in_this_method": false}, "notes_on_the_results": {"notes": ["No reliable coefficients were found. In r²SCAN the gap is under 0.3 eV, so the crystal was relaxed again in PBEsol+U, with a U of 8.8 eV on Eu and 5.4 eV on Yb. These results are for that crystal, and the structure that is given is the one from which it began. The new cell is 0.6% smaller, and its gap on the k-mesh is 0.92 eV. A vibration at Γ is imaginary, at 83i cm⁻¹, so in PBEsol+U the crystal would distort, unless zero-point motion or heat holds it. The response to a strain is given only at a minimum. That vibration's kinetic energy is 86% N and 14% Si. Moving the atoms along the vibration at 83i cm⁻¹ would lower the space group to P31c.", "The crystal has no gap in r²SCAN, and a separate run found one of 2.32 eV in HSE06. With divalent europium this gap depends on the code: VASP's is usually about 0.3 eV narrower than our DFT code's.", "The remaining notes are on the crystal's structure and ground state.", "The magnetic order is undecided, since the lowest states are too close to rank with confidence.", "Its orbitals stay ordered only under a strain of 1.5%, more than they cause, so that was kept, and its energy is a little above its minimum.", "A distortion to a lower symmetry shifts atoms by up to 0.01 Å, which is averaged out in the structure that is given.", "The ground state's Fermi level lies about 0.1 eV below a gap of about 1.8 eV, with 2 holes between them for every 26 atoms. r²SCAN puts europium's filled 4f states too high, which often closes a gap. In that functional the crystal's electrons nearly fill whole bands, so the real one may well be a semiconductor.", "A further run with spin–orbit coupling ended with markedly other moments than the ground state's, which may or may not be the coupling's doing."]}, "run_times": {"this_property": ["Our DFT code, PBEsol+U single point, 2 runs (26 atoms, 36 k-points, spin-polarised): 43 s to 2.1 min each on 4 vCPUs (AMD EPYC).", "Our DFT code, PBEsol+U single point (26 atoms, 128 k-points, spin-polarised): 60 s on 16 vCPUs (AMD EPYC).", "Our DFT code, PBEsol+U search for the lowest filling of the orbitals (26 atoms, 9 k-points, spin-polarised, light settings): 2.2 min on 4 vCPUs (AMD EPYC).", "Our DFT code, PBEsol+U relaxation, 2 runs (26 atoms, spin-polarised): 2.2 min (144 k-points, 2 steps) and 4.1 min (60 k-points, 10 steps) on 16 vCPUs (AMD EPYC).", "Our DFT code, PBEsol+U single point with band energies, 2 runs (26 atoms, 144 k-points, spin-polarised): 55 s (bands at 44 k-points) and 92 s (bands at 125 k-points) on 16 vCPUs (AMD EPYC).", "Our DFT code, PBEsol+U DFPT Γ-point phonons, permittivity and Born charges with their ground state (26 atoms, 96 k-points, 384-point k-mesh for the field's response in a reduced basis, spin-polarised): 2.3 h on 32 vCPUs (Intel Xeon).", "Together these used 78 vCPU-hours."]}}